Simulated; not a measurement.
{"formula": "CaMn2(P2O7)2", "space_group": "P1", "property": "electric field gradients and quadrupole couplings", "method": {"name": "r²SCAN+U (U = 1.7 eV on Mn)", "program": "dft", "known_error": "In our tests on 74 crystals, none a known magnet or with a U, 83 quadrupole couplings lay typically 10% from the measured ones, but small ones can be far off, and in four salts with nearly degenerate d orbitals Fe's Mössbauer splittings were mostly 1.6 to 3 times too large."}, "notes": ["The gradients are for atoms at rest. Vzz is the tensor's principal value of largest size. A coupling is the size of eQVzz/h, for the isotope's tabulated quadrupole moment Q (Stone, IAEA, INDC(NDS)-0833, 2021). A site's number counts its element's sites in the structure's order.", "The gradients are those of the magnetic state, whose order, uneven filling of the orbitals or slight distortion can give a site a gradient or an asymmetry that the structure's symmetry forbids. Where it makes a site's atoms differ, the largest is given. An NQR line leaves out the hyperfine field of that order, which would split it.", "The remaining notes are on the crystal's structure and ground state.", "In our tests on oxides, the gap in r²SCAN with a U missed measured ones by 0.5 eV on average, and was about as often too wide as too narrow.", "r²SCAN+U can choose the wrong magnetic order, or give one to a crystal that really has none."], "caution": "The crystal's structure or ground state is in some doubt; see the notes after the results.", "structure": {"cell": {"a": 5.223, "b": 6.018, "c": 10.263, "alpha": 74.87, "beta": 86.92, "gamma": 74.64}, "sites": [["Ca", "1a", -0.0006, 0.0036, -0.0009], ["Mn", "1a", 0.0772, 0.9471, 0.6351], ["Mn", "1a", 0.0941, 0.5938, 0.2806], ["P", "1a", 0.2138, 0.4431, 0.5893], ["P", "1a", 0.5203, 0.045, 0.7798], ["P", "1a", 0.6461, 0.5006, 0.1226], ["P", "1a", 0.9319, 0.118, 0.3301], ["O", "1a", 0.0187, 0.9385, 0.2433], ["O", "1a", 0.0345, 0.2784, 0.5969], ["O", "1a", 0.0948, 0.6236, 0.6692], ["O", "1a", 0.1367, 0.2626, 0.3172], ["O", "1a", 0.274, 0.5605, 0.4439], ["O", "1a", 0.3688, 0.0969, 0.9009], ["O", "1a", 0.354, 0.6325, 0.114], ["O", "1a", 0.4173, 0.8784, 0.7177], ["O", "1a", 0.4884, 0.2885, 0.6595], ["O", "1a", 0.6639, 0.3003, 0.2669], ["O", "1a", 0.7583, 0.373, 0.018], ["O", "1a", 0.8205, 0.9628, 0.8032], ["O", "1a", 0.8151, 0.6647, 0.1477], ["O", "1a", 0.8724, -0.0009, 0.4724]], "relaxed_in": "r²SCAN+U (U = 1.7 eV on Mn)", "starting_structure": "a calculated one from the Alexandria database"}, "values": {"sites": {"Ca": {"Vzz_1e21_V_per_m2": -1.07, "asymmetry": 0.05, "isotope": "43Ca", "quadrupole_coupling_size_MHz": 1.06, "highest_NQR_line_MHz": 0.227}, "Mn1": {"Vzz_1e21_V_per_m2": 1.83, "asymmetry": 0.24, "Vzz_axis": "towards a neighbouring O", "isotope": "55Mn", "quadrupole_coupling_size_MHz": 14.6, "highest_NQR_line_MHz": 4.33}, "Mn2": {"Vzz_1e21_V_per_m2": -1.66, "asymmetry": 0.79, "Vzz_axis": "at 88° to its shortest bond (to O)", "isotope": "55Mn", "quadrupole_coupling_size_MHz": 13.2, "highest_NQR_line_MHz": 3.62}, "P1": {"Vzz_1e21_V_per_m2": 3.54, "asymmetry": 0.5}, "P2": {"Vzz_1e21_V_per_m2": 6.04, "asymmetry": 0.35}, "P3": {"Vzz_1e21_V_per_m2": 7.01, "asymmetry": 0.78}, "P4": {"Vzz_1e21_V_per_m2": 3.78, "asymmetry": 0.52}, "O1": {"Vzz_1e21_V_per_m2": 10.1, "asymmetry": 0.49, "isotope": "17O", "quadrupole_coupling_size_MHz": 6.22, "highest_NQR_line_MHz": 1.79}, "O2": {"Vzz_1e21_V_per_m2": 10.1, "asymmetry": 0.34, "isotope": "17O", "quadrupole_coupling_size_MHz": 6.25, "highest_NQR_line_MHz": 1.84}, "O3": {"Vzz_1e21_V_per_m2": 9.77, "asymmetry": 0.59, "isotope": "17O", "quadrupole_coupling_size_MHz": 6.05, "highest_NQR_line_MHz": 1.71}, "O4": {"Vzz_1e21_V_per_m2": 10.2, "asymmetry": 0.42, "isotope": "17O", "quadrupole_coupling_size_MHz": 6.34, "highest_NQR_line_MHz": 1.84}, "O5": {"Vzz_1e21_V_per_m2": 10.2, "asymmetry": 0.59, "isotope": "17O", "quadrupole_coupling_size_MHz": 6.3, "highest_NQR_line_MHz": 1.79}, "O6": {"Vzz_1e21_V_per_m2": 7.9, "asymmetry": 0.2, "isotope": "17O", "quadrupole_coupling_size_MHz": 4.89, "highest_NQR_line_MHz": 1.46}, "O7": {"Vzz_1e21_V_per_m2": 9.25, "asymmetry": 0.48, "isotope": "17O", "quadrupole_coupling_size_MHz": 5.72, "highest_NQR_line_MHz": 1.65}, "O8": {"Vzz_1e21_V_per_m2": 9.68, "asymmetry": 0.5, "isotope": "17O", "quadrupole_coupling_size_MHz": 5.99, "highest_NQR_line_MHz": 1.72}, "O9": {"Vzz_1e21_V_per_m2": 12.6, "asymmetry": 0.57, "isotope": "17O", "quadrupole_coupling_size_MHz": 7.81, "highest_NQR_line_MHz": 2.22}, "O10": {"Vzz_1e21_V_per_m2": 12.3, "asymmetry": 0.56, "isotope": "17O", "quadrupole_coupling_size_MHz": 7.61, "highest_NQR_line_MHz": 2.16}, "O11": {"Vzz_1e21_V_per_m2": 8.33, "asymmetry": 0.2, "isotope": "17O", "quadrupole_coupling_size_MHz": 5.16, "highest_NQR_line_MHz": 1.54}, "O12": {"Vzz_1e21_V_per_m2": 8.61, "asymmetry": 0.51, "isotope": "17O", "quadrupole_coupling_size_MHz": 5.33, "highest_NQR_line_MHz": 1.53}, "O13": {"Vzz_1e21_V_per_m2": 10.1, "asymmetry": 0.67, "isotope": "17O", "quadrupole_coupling_size_MHz": 6.25, "highest_NQR_line_MHz": 1.75}, "O14": {"Vzz_1e21_V_per_m2": 9.5, "asymmetry": 0.59, "isotope": "17O", "quadrupole_coupling_size_MHz": 5.88, "highest_NQR_line_MHz": 1.66}}}, "ground_state": {"method": "r²SCAN+U", "program": "dft", "energy_above_hull_meV_per_atom": 42, "magnetic_order": "ferromagnetic", "kind_of_order_is_decided_in_this_method": false}, "notes_on_the_results": {"notes": ["By Löwdin's projections, Mn1's d orbitals hold 4.96 electrons, and dxy + dx²−y² − (dxz + dyz)/2 − dz² is +0.31, with z along the axis of Vzz; Mn2's d orbitals hold 4.96 electrons, and dxy + dx²−y² − (dxz + dyz)/2 − dz² is −0.22, with z along the axis of Vzz. These counts move charge from anions to cations, so they compare only between sites with like neighbours, and to about 0.03 electron. A positive imbalance makes Vzz more positive, but uneven p orbitals, which aren't counted, often outweigh it.", "The remaining notes are on the crystal's structure and ground state.", "Another structure of this formula, one from the Materials Project in space group P1 too but with its atoms arranged differently, lies 14 meV per atom below the crystal.", "The magnetic order is undecided, since the lowest states are too close to rank with confidence.", "The electrons with a U may settle in several states, and this is the lowest that a search found in this cell."]}, "run_times": {"this_property": ["r²SCAN+U single point with electric field gradients (21 atoms, 144 k-points, spin-polarised): 68 s on 16 vCPUs (AMD EPYC).", "r²SCAN+U single point (21 atoms, 144 k-points, spin-polarised): 1.8 min on 16 vCPUs (AMD EPYC).", "Together these used 47 vCPU-minutes."]}}